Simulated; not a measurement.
{"formula": "Ba4UTi3O12", "space_group": "I4/mmm", "property": "refractive index and optical absorption", "method": {"name": "r²SCAN+U by independent particles, moved to HSE06's gap, without excitons, local fields, phonons or spin–orbit coupling", "program": "dft", "known_error": "We have no test on magnets, and in our tests on 54 other crystals with direct gaps over 1.2 eV, it missed the refractive index measured below the gap by 3% on average."}, "notes": ["In a magnet one shift for all transitions is crude, and those within an ion's own shell, which colour many such crystals, are missing. With uranium, spin–orbit coupling could lower the edge by anything from almost nothing to about 1.2 eV, and no value from this spectrum is corrected for that. If p, d or f levels of uranium form a band edge, spin–orbit coupling mixes them, which can brighten a weak or forbidden transition, though not one that parity forbids, and can shrink the spread between polarisations. r²SCAN+U misplaces the f levels of uranium, so the transitions from or to them are unreliable.", "Spin–orbit coupling, which is left out, splits a partly filled f shell, and may change the gap and this spectrum markedly.", "HSE06 can hold up moments and open a false gap in a compound that is really a metal, as many with one d electron or a mixed valence are.", "The onsets share the error of HSE06's gap. We have no test on such magnets, and in our tests on four magnetic dioxides of actinides HSE06 missed the measured gap by 0.3 eV on average.", "The remaining notes are on the crystal's structure and ground state.", "The ground state's moments on uranium are the spins alone, without the orbital moments that spin–orbit coupling brings. The real moments on uranium, and their order, may be quite different, or they may vanish.", "In our tests on oxides, the gap in r²SCAN with a U missed measured ones by 0.5 eV on average, and was about as often too wide as too narrow.", "r²SCAN+U can choose the wrong magnetic order, or give one to a crystal that really has none.", "With a U, an order of the d orbitals can distort a crystal far more than it really does."], "values": {"refractive_index_at_long_wavelengths": 2.35, "electronic_permittivity": 5.54, "refractive_index_at_589_nm": 2.17, "refractive_index_at_589_nm_by_polarisation": {"across c": 2.1, "along c": 2.3}, "birefringence_at_long_wavelengths": 0.2, "birefringence_at_589_nm": 0.205, "abbe_number": null, "onset_of_direct_absorption_at_1_per_μm_eV": 1.46, "onset_above_band_gap_eV": 0.28, "onset_of_direct_absorption_at_10_per_μm_eV": 2.1, "direct_absorption_at_589_nm_per_μm": 10, "efficiency_of_an_ideal_solar_cell_0.5_μm_thick_by_direct_absorption_percent": 22.4}, "structure": {"cell": {"a": 8.251, "c": 8.175}, "sites": [["Ba", "8f", 0.25, 0.25, 0.25], ["U", "2a", 0, 0, 0], ["Ti", "2b", 0, 0, 0.5], ["Ti", "4c", 0, 0.5, 0], ["O", "4d", 0, 0.5, 0.25], ["O", "4e", 0, 0, 0.2598], ["O", "8i", 0.2572, 0, 0], ["O", "8j", 0.2389, 0.5, 0]], "relaxed_in": "r²SCAN+U (U = 1 eV on uranium and 1.4 eV on Ti)", "starting_structure": "a calculated one from the Alexandria database"}, "ground_state": {"method": "r²SCAN+U", "program": "dft", "energy_above_hull_meV_per_atom": 30, "magnetic_order": "antiferromagnetic"}, "notes_on_the_results": {"notes": ["Every transition is moved up by 0.66 eV, which makes the least direct gap 1.42 eV, as in HSE06. The band gap in HSE06 is 1.19 eV, and without phonons nothing is absorbed between the two. The calculated cell, of 40 atoms, is nearly 8 copies of a smaller one, whose bands it folds together, so the least direct gap here may be an indirect gap of that smaller cell.", "The transition across r²SCAN+U's least direct gap is forbidden or nearly so: its Kane energy 2|p|²/m is under 0.01 eV. No transition at that point up to 3.0 eV higher has a mean Kane energy of 1 eV.", "Some polarisation reaches 1 per μm at 1.46 eV, but from 2.85 to 3.80 eV none does, and only at 3.86 eV do they all. By axis, it is first reached at 1.46 eV across c and 3.80 eV along c. In between, the strongest absorption falls back to 0.10 per μm, at 3.64 eV.", "Up to 8 eV, the mean ε₂, smoothed by 0.1 eV, has peaks of 2.7 at 1.6 eV, 3.8 at 4.5 eV and 4.9 at 5.6 eV.", "Light of 589 nm lies above the direct gap, so the index there is the real part of a complex one, which we haven't tested and which can change fast with the wavelength. The mean index doesn't rise from 656 nm to 486, where it is 2.28 and 1.94, so it has no Abbe number.", "The mean indices, the absorption, its onsets and the efficiency are from n and k averaged over the three principal polarisations, whose permittivities are the eigenvalues of the complex tensor. The electronic permittivity is the mean of those eigenvalues in the static limit, and so needn't be the mean index squared. At 589 nm the three polarisations have indices of 2.10, 2.10 and 2.30, and coefficients 4πk/λ of 15, 15 and 0.21 per μm. Where the polarisations differ much, a real film or powder can be far from their mean, depending on its grains' size and orientation.", "Sunlight (AM1.5G) offers 40.7 mA/cm² above the band gap of 1.19 eV, of which a film 500 nm thick on a mirror, with no reflection at its front, absorbs 27.6 by direct transitions. With only the radiative loss of a perfect absorber with that gap, a film's efficiency would be 22.4%.", "The remaining notes are on the crystal's structure and ground state.", "The crystal's relaxation began in space group Im-3m with 20 atoms in the primitive cell, and didn't keep that symmetry."]}, "run_times": {"this_property": ["HSE06 single point with band energies, 2 runs (40 atoms, 3×3×3 k-mesh, bands at 5 k-points, spin-polarised): 11 to 14 min each on 32 vCPUs (Intel Xeon).", "PBEsol+U single point, 2 runs (40 atoms, 4 k-points, spin-polarised): 26 to 39 s each on 4 vCPUs (Intel Xeon).", "PBEsol+U search for the lowest filling of the orbitals (40 atoms, 4 k-points, spin-polarised, light settings): 4.0 min on 4 vCPUs (Intel Xeon).", "r²SCAN+U single point with independent-particle optics, 2 runs (40 atoms, 96 k-points, spin-polarised): 76 s (1 k-point for the optics, 145 empty bands) and 53 min (213 empty bands, k·p interpolation between the k-points) on 16 vCPUs (Intel Xeon).", "Together these used 28 vCPU-hours."]}}